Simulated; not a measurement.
{"formula": "SrRh2Sn", "space_group": "P6_3/mmc", "property": "Mössbauer parameters", "of": {"nucleus": "119Sn"}, "method": {"name": "r²SCAN", "program": "dft", "known_error": "In our tests its isomer shifts missed 27 measured ones by 0.12 mm/s on average, and its splittings were typically a quarter off, and too large for tin(II)."}, "notes": ["The parameters are for atoms at rest. Velocities are for the γ ray of 23.87 keV. The splitting has the sign of eQVzz, for the excited level's tabulated quadrupole moment Q of −132 mb (Stone, IAEA, INDC(NDS)-0833, 2021).", "The isomer shift is against CaSnO₃ or SnO₂, from the density at the nucleus by a straight line that is fitted to the measured shifts of 27 sites. How well it ranks similar crystals hasn't been tested.", "Spin–orbit coupling is left out, which can move the gradients at and beside Sn. In our tests it moved some heavy elements' by next to nothing, and Bi's in Bi₂Se₃ by over half."], "structure": {"cell": {"a": 4.501, "c": 10.441}, "sites": [["Sr", "2c", "1/3", "2/3", 0.25], ["Rh", "4f", "1/3", "2/3", 0.5492], ["Sn", "2a", 0, 0, 0]], "relaxed_in": "r²SCAN", "starting_structure": "a calculated one from the Alexandria database"}, "values": {"sites": {"Sn": {"isomer_shift_mm_per_s": 1.62, "quadrupole_splitting_mm_per_s": -1.47, "Vzz_1e21_V_per_m2": 17.7, "asymmetry": 0, "Vzz_axis": "along c"}}}, "ground_state": {"method": "r²SCAN", "program": "dft", "energy_above_hull_meV_per_atom": 70, "magnetic_order": "none"}, "notes_on_the_results": {"notes": ["By Löwdin's projections, Sn's valence shell holds 1.28 s and 2.72 p electrons, of which the p orbital along the axis of Vzz holds 0.90 electrons, and the two across it 0.91 each on average. These counts move charge from anions to cations, so they compare only between sites with like neighbours, and to about 0.03 electron. In our tests an imbalance of under 0.2 electron followed the gradient poorly. In a few test crystals an s electron was worth about +3.6 mm/s of shift, and a p electron −0.4."]}, "run_times": {"this_property": ["r²SCAN single point with electric field gradients (8 atoms, 2,592 k-points): 10 s on 16 vCPUs (AMD EPYC).", "r²SCAN single point with electric field gradients (8 atoms, 1,176 k-points): 19 s on 4 vCPUs (AMD EPYC).", "r²SCAN single point (8 atoms, 605 k-points): 18 s on 4 vCPUs (AMD EPYC).", "Together these used 5.1 vCPU-minutes."]}}